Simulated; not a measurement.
{"formula": "Hg2TeSe", "space_group": "I-42d", "property": "surface energy and work function", "of": {"face": "(0 0 1)", "termination": "half a plane of Hg, with TeSe at 1.58 Å beneath it as cut"}, "method": {"name": "r²SCAN+rVV10 on a slab", "program": "dft"}, "notes": ["The cut leaves half of one plane on each side, and a face that ends in a whole plane can have very different values.", "The cut breaks 5.0 Hg–Se (2.67 Å) and 5.0 Hg–Te (2.82 Å) bonds per nm², for the two new faces together.", "The slab is bare and stoichiometric. A learned potential (PET-OMat) chose its cut and starting positions, from which r²SCAN+rVV10 relaxed it.", "The values leave out spin–orbit coupling."], "caution": "Some of these results are doubtful; see the notes after them.", "values": {"surface_energy_J_per_m2": null, "work_function_eV": null}, "structure": {"cell": {"a": 6.335, "c": 12.662}, "sites": [["Hg", "8d", 0.2696, 0.25, 0.125], ["Te", "4a", 0, 0, 0], ["Se", "4b", 0, 0, 0.5]], "relaxed_in": "r²SCAN+rVV10", "starting_structure": "a calculated one from the Alexandria database", "slab": {"atoms": 16, "thickness_A": 12.7, "surface_cell": {"a": 6.34, "b": 6.34, "gamma": 90.0}}}, "ground_state": {"method": "r²SCAN+rVV10", "program": "dft", "energy_above_hull_meV_per_atom": 17, "magnetic_order": "none"}, "notes_on_the_results": {"notes": ["More than 3.5 Å below the face, neighbouring atoms move 1.0 Å against each other as the slab relaxes, so it may no longer be a piece of this crystal. So its figures are unreliable, and none is given as a value.", "The remaining notes are on the crystal's structure and ground state.", "The ground state's bands, in r²SCAN+rVV10, touch or overlap only slightly, and that functional can close a real gap."], "on_the_method": {"known_error": "None applies, since it gives no value."}}, "run_times": {"this_property": ["The learned potential PET-OMat, first guess at the structure, which DFT may not use (8 atoms): 7 s on 4 vCPUs (Intel Xeon).", "The learned potential PET-OMat, screening and relaxations of candidate slabs, 3 runs (at most 112 atoms): from 35 s (1 face) to 4.5 min (13 faces) on 16 vCPUs, summing to 6.2 min.", "r²SCAN+rVV10 relaxation in a fixed cell, 4 runs (cell with vacuum): from 70 s (16 atoms, 36 k-points, 10 steps) to 4.5 min (48 atoms, 18 k-points, 8 steps) on 16 vCPUs (AMD EPYC), summing to 10 min.", "r²SCAN+rVV10 single point, 7 runs: from 28 s (8 atoms, 735 k-points) to 2.4 min (48 atoms, 36 k-points, cell with vacuum) on 16 vCPUs (AMD EPYC), summing to 8.6 min.", "Together these used 6.8 vCPU-hours.", "These runs were for 4 cuts of its faces together."]}}